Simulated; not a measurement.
{"formula": "Pu2RuAg", "space_group": "P4/mmm", "property": "plasma frequency and Fermi velocity", "method": {"name": "r²SCAN", "program": "The DFT code and BoltzTraP2 26.3.1", "known_error": "In our tests on 28 metals, its plasma frequencies missed the measured ones by 13% in the median and were mostly too high, most of all in the magnets Fe and FeSn, at 1.7 and 2.6 times the measured."}, "notes": ["BoltzTraP2 interpolated the bands from 1350 irreducible k-points. The sums over the Fermi surface are at 300 K, without spin–orbit coupling. The plasma frequency is Drude's, unscreened. All electrons are taken to have one mean free path λ, which isn't calculated. Correlations that make electrons heavier are left out.", "In reality an actinide's 5f bands are much changed by spin–orbit coupling and by correlation, which are left out, so these figures are only a rough guide wherever those bands reach the Fermi level.", "These are the figures of the magnetic order that is given, and can change much with that order.", "The remaining notes are on the crystal's structure and ground state.", "A partly filled 5f shell has several states in r²SCAN, and a calculation can end in one that is up to 0.1 eV per atom above the lowest, with another gap and another ranking of the magnetic orders. In our tests, r²SCAN's volumes for metals with moments on plutonium ran from 6% too small to 10% too large.", "The ground state's moments on plutonium are the spins alone, without the orbital moments that spin–orbit coupling brings. The real moments on plutonium, and their order, may be quite different, and in many such metals they vanish.", "DFT can miss strong correlation in the 5f bands of plutonium, so the real states at the Fermi level may be quite different.", "r²SCAN can give a metal moments that are too large, or that the real one lacks, and can choose the wrong order."], "caution": "The crystal's structure or ground state is in some doubt; see the notes after the results.", "values": {"plasma_frequency_eV": 3.02, "rms_fermi_velocity_1e5_m_per_s": 2.75, "resistivity_times_mean_free_path_1e-16_ohm_m2": 23.4, "lowest_plasma_frequency_eV": 2.72, "highest_plasma_frequency_eV": 3.16, "resistivity_times_mean_free_path_along_best_axis_1e-16_ohm_m2": 20.8, "resistivity_times_mean_free_path_along_worst_axis_1e-16_ohm_m2": 31.5, "spin_polarisation_of_current_percent": -69}, "structure": {"cell": {"a": 3.343, "c": 7.967}, "sites": [["Pu", "2g", 0, 0, 0.2193], ["Ru", "1c", 0.5, 0.5, 0], ["Ag", "1d", 0.5, 0.5, 0.5]], "relaxed_in": "r²SCAN", "starting_structure": "a calculated one from the Alexandria database"}, "ground_state": {"method": "r²SCAN", "program": "dft", "energy_above_hull_meV_per_atom": 12, "magnetic_order": "ferrimagnetic", "kind_of_order_is_decided_in_this_method": false}, "notes_on_the_results": {"notes": ["The plasma frequency is 3.16 eV in the ab plane and 2.72 along c, with a root mean square of 3.02.", "The resistivity times λ is 20.8 × 10⁻¹⁶ Ω m² in the ab plane and 31.5 along c, with a harmonic mean of 23.4.", "The mean plasma frequency is 1.19 eV for the majority spin and 2.78 eV for the minority spin, which add in squares. In these sums the two spins have 0.87 and 0.16 states per eV and atom, with root-mean-square velocities of 1.18 and 6.45 × 10⁵ m/s. With one relaxation time, the current's spin polarisation is 69%, in favour of the minority spin.", "The remaining notes are on the crystal's structure and ground state.", "The magnetic order is undecided, since the lowest states are too close to rank with confidence."]}, "run_times": {"this_property": ["r²SCAN single point with band energies, 8 runs (4 atoms, 2,352 k-points, spin-polarised): from 20 s (bands at 216 k-points) to 88 s (bands at 675 k-points) on 16 vCPUs, summing to 6.3 min.", "BoltzTraP2, band interpolation and Boltzmann transport, 4 runs (4 atoms, 15 bands): from 25 s (544 irreducible k-points) to 35 s (1,350 irreducible k-points) on 4 vCPUs (AMD EPYC), summing to 2.0 min.", "Together these used 1.8 vCPU-hours."]}}